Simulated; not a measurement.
{"formula": "Pt9Cu2In", "space_group": "P4/mmm", "property": "plasma frequency and Fermi velocity", "method": {"name": "r²SCAN", "program": "The DFT code and BoltzTraP2 26.3.1", "known_error": "In our tests on 28 metals, its plasma frequencies missed the measured ones by 13% in the median and were mostly too high, most of all in the magnets Fe and FeSn, at 1.7 and 2.6 times the measured."}, "notes": ["BoltzTraP2 interpolated the bands from 1800 irreducible k-points. The sums over the Fermi surface are at 300 K, without spin–orbit coupling. The plasma frequency is Drude's, unscreened. All electrons are taken to have one mean free path λ, which isn't calculated. Correlations that make electrons heavier are left out."], "structure": {"cell": {"a": 3.926, "c": 11.694}, "sites": [["Pt", "1a", 0, 0, 0], ["Pt", "2e", 0, 0.5, 0.5], ["Pt", "2g", 0, 0, 0.3378], ["Pt", "4i", 0, 0.5, 0.1762], ["Cu", "2h", 0.5, 0.5, 0.3388], ["In", "1c", 0.5, 0.5, 0]], "relaxed_in": "r²SCAN", "starting_structure": "a calculated one from the Alexandria database"}, "values": {"plasma_frequency_eV": 4.68, "rms_fermi_velocity_1e5_m_per_s": 3.89, "resistivity_times_mean_free_path_1e-16_ohm_m2": 9.7, "lowest_plasma_frequency_eV": 4.18, "highest_plasma_frequency_eV": 4.91, "resistivity_times_mean_free_path_along_best_axis_1e-16_ohm_m2": 8.77, "resistivity_times_mean_free_path_along_worst_axis_1e-16_ohm_m2": 12.3}, "ground_state": {"method": "r²SCAN", "program": "dft", "energy_above_hull_meV_per_atom": 18, "magnetic_order": "none"}, "notes_on_the_results": {"notes": ["The plasma frequency is 4.91 eV in the ab plane and 4.18 along c, with a root mean square of 4.68. On their own k-mesh, these sums have 0.83 states per eV and atom at the Fermi level.", "The resistivity times λ is 8.77 × 10⁻¹⁶ Ω m² in the ab plane and 12.3 along c, with a harmonic mean of 9.70."]}, "run_times": {"this_property": ["r²SCAN single point with band energies (12 atoms, 256 k-points, bands at 56 k-points): 34 s on 4 vCPUs (Intel Xeon).", "r²SCAN single point with band energies, 10 runs (12 atoms, 256 k-points): from 15 s (bands at 126 k-points) to 59 s (bands at 320 k-points) on 16 vCPUs (Intel Xeon), summing to 5.9 min.", "BoltzTraP2, band interpolation and Boltzmann transport, 5 runs (12 atoms, 10 bands): from 4 s (56 irreducible k-points) to 29 s (1,800 irreducible k-points) on 4 vCPUs (AMD EPYC), summing to 55 s.", "Together these used 1.7 vCPU-hours."]}}